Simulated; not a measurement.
{"formula": "BaSb2F12", "space_group": "P-1", "property": "Pockels effect", "method": {"name": "the symmetry of the structure as r²SCAN+rVV10 relaxed it, within 0.03 Å", "program": "dft", "known_error": "It is exact for that structure, but the relaxation can lose a weak distortion, and can't find one that the starting structure's symmetry forbids."}, "notes": ["The values leave out spin–orbit coupling.", "The remaining notes are on the crystal's structure and ground state.", "The gap of a halide in r²SCAN+rVV10 is typically 25 to 35% too narrow, by our tests."], "values": {"largest_r_pm_per_V": 0.0, "largest_n3r_pm_per_V": 0.0, "largest_n3r_over_the_permittivity_along_the_field_pm_per_V": 0.0}, "structure": {"cell": {"a": 4.916, "b": 4.923, "c": 8.864, "alpha": 101.96, "beta": 91.98, "gamma": 96.95}, "sites": [["Ba", "1a", 0, 0, 0], ["Sb", "2i", 0.4023, 0.3105, 0.7181], ["F", "2i", 0.1253, 0.4637, 0.8501], ["F", "2i", 0.1724, 0.9657, 0.7027], ["F", "2i", 0.2405, 0.4017, 0.547], ["F", "2i", 0.3116, 0.8524, 0.3812], ["F", "2i", 0.3781, 0.336, 0.2176], ["F", "2i", 0.4593, 0.7797, 0.092]], "relaxed_in": "r²SCAN+rVV10", "starting_structure": "a calculated one from the Materials Project"}, "ground_state": {"method": "r²SCAN+rVV10", "program": "dft", "energy_above_hull_meV_per_atom": 0, "magnetic_order": "none"}, "notes_on_the_results": {"notes": ["It is zero, since the crystal has an inversion centre.", "The remaining notes are on the crystal's structure and ground state.", "The crystal's relaxation began in space group P1 with 15 atoms in the primitive cell, and ended within 0.03 Å of the higher symmetry of space group P-1."]}}